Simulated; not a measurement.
{"formula": "Cu2InGaS4", "space_group": "I-42m", "property": "dielectric response", "method": {"name": "r²SCAN perturbation theory, at 0 K", "program": "dft"}, "notes": ["In our tests on crystals that have gaps under 1.5 eV and no Pb or Bi, the electronic permittivity was up to 40% off.", "Our six compounds of Cu had electronic permittivities 15 to 38% too high.", "The indices and the reflectance, at normal incidence, hold well below the gap and above the vibrations, and the polarisability is by Clausius and Mossotti's relation. A single permittivity is a mean over directions, and the single index and the reflectance follow from the mean electronic permittivity. The principal indices are listed lowest first, and the birefringence is their spread.", "Tensors have x along a and y in the plane of a and b, and a Born tensor is that of the atom at its site's listed position, with a row for each direction of the field.", "The listed frequencies are harmonic, at Γ and transverse, with each degenerate set given once. Stability away from Γ wasn't calculated.", "The static permittivity is for a cell that keeps its shape, so it leaves out any part from a piezoelectric strain.", "The remaining notes are on the crystal's structure and ground state.", "r²SCAN puts Cu's and Ag's filled d levels too high, so such a compound's gap is typically 0.6 to 1.1 eV too narrow, and can close."], "caution": "Some of these results are doubtful; see the notes after them.", "values": {"static_permittivity": 10.7, "electronic_permittivity": 7.91, "ionic_permittivity": 2.81, "refractive_index": 2.81, "principal_refractive_indices": [2.792, 2.792, 2.856], "birefringence": 0.065, "reflectance_below_the_gap": 0.226, "electronic_polarisability_Å3_per_formula_unit": 26.4, "static_permittivity_tensor": [[11.1, 0, 0], [0, 11.1, 0], [0, 0, 9.92]], "electronic_permittivity_tensor": [[7.79, 0, 0], [0, 7.79, 0], [0, 0, 8.16]], "born_charges_e": [{"site": "Cu", "mean": 0.77, "tensor": [[0.8, -0.02, 0], [0.02, 0.8, 0], [0, 0, 0.7]]}, {"site": "In", "mean": 2.96, "tensor": [[3.14, 0, 0], [0, 3.14, 0], [0, 0, 2.58]]}, {"site": "Ga", "mean": 2.69, "tensor": [[2.79, 0, 0], [0, 2.79, 0], [0, 0, 2.48]]}, {"site": "S", "mean": -1.79, "tensor": [[-1.88, -0.76, 0.09], [-0.76, -1.88, 0.09], [0.01, 0.01, -1.61]]}], "infrared_active_frequencies_cm-1": [73, 93, 106, 151, 166, 241, 306, 308, 329, 361], "permittivity_that_each_adds": [0.29, 0.02, 0.0, 0.06, 0.04, 0.98, 0.43, 0.47, 0.48, 0.03], "other_optical_frequencies_cm-1": [82, 280, 298, 313, 328], "highest_polar_longitudinal_frequency_cm-1": 364}, "structure": {"cell": {"a": 5.427, "c": 10.775}, "sites": [["Cu", "4d", 0, 0.5, 0.25], ["In", "2a", 0, 0, 0], ["Ga", "2b", 0, 0, 0.5], ["S", "8i", 0.2346, 0.2346, 0.3672]], "relaxed_in": "r²SCAN", "starting_structure": "a calculated one from the Alexandria database"}, "ground_state": {"method": "r²SCAN", "program": "dft", "energy_above_hull_meV_per_atom": 3, "magnetic_order": "none"}, "notes_on_the_results": {"notes": ["The k-mesh may be coarse for the vibrations. It wasn't refined further, since a small error in their forces would change the static permittivity by under 4%.", "The least direct gap is only 0.59 eV in r²SCAN, whose gaps are usually too narrow, so the electronic permittivity and the figures that follow from it may be too large. In our tests r²SCAN's ε∞ was 7% above measurement in GaAs, but 29% in Cu₂O, whose band edge has d states.", "Of the 2.81 that the ions add to the mean permittivity, 0.98 comes from the vibration at 241 cm⁻¹ (kinetic energy 72% S and 21% Cu), 0.48 from that at 329 cm⁻¹ (80% S and 20% Ga) and 0.47 from that at 308 cm⁻¹ (64% S, 20% Ga and 15% In). The lowest vibration that adds 0.1 or more is at 73 cm⁻¹ (46% Cu, 34% In and 15% S), and adds 0.29. The polar vibrations' mean frequency, weighted by what each adds and taken over inverse squares, is 174 cm⁻¹.", "The lowest optical vibration's kinetic energy is 46% Cu, 34% In and 15% S, and the highest one's 83% S and 16% Ga."], "on_the_method": {"known_error": "In our tests against measurements, in r²SCAN, electronic permittivities over 5, in transition metals' compounds, were typically 16% too high (12 crystals), and static ones under 20 in those compounds were 13% off (10, mostly measured at room temperature)."}}, "run_times": {"this_property": ["r²SCAN DFPT Γ-point phonons, permittivity and Born charges with their ground state (8 atoms, 245 k-points, further k-points of its own for the field's response): 65 s on 16 vCPUs (Intel Xeon)."]}}